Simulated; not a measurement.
{"formula": "Pd8Ga2Ge", "space_group": "Immm", "property": "Bader charges", "method": {"name": "r²SCAN, with Bader's analysis of the density", "program": "our DFT code", "known_error": "In our tests on over 100 crystals, our DFT code's and VASP's mean charges of an element differed by 0.01 e in the median, and by about 0.3 e at most, in perchlorates, where our DFT code's match a calculation with all the electrons."}, "notes": ["Sites are numbered by element in the order of the structure's list, and are given only where an element's atoms differ by 0.05 e or more.", "A Bader charge is not an oxidation state: in a salt it's usually smaller, and in an alloy it also counts how the atoms share the space.", "Our own script averages the atoms' charges, and gives any maximum of the density on a bond between two like atoms of a non-metal or metalloid to those atoms.", "Electrons between the atoms, as in an electride, count as an atom's unless the density has a maximum there."], "structure": {"cell": {"a": 4.101, "b": 7.064, "c": 11.403}, "sites": [["Pd", "4g", 0, 0.3128, 0], ["Pd", "4i", 0, 0, 0.138], ["Pd", "8l", 0, 0.2252, 0.34], ["Ga", "4j", 0.5, 0, 0.3093], ["Ge", "2b", 0, 0.5, 0.5]], "relaxed_in": "r²SCAN", "starting_structure": "a calculated one from the Alexandria database"}, "values": {"mean_charges_e": {"Pd": -0.23, "Ga": 0.66, "Ge": 0.51}, "charges_of_unlike_sites_e": {"Pd1": -0.2, "Pd2": -0.2, "Pd3": -0.26}, "mean_basin_volumes_Å3": {"Pd": 16.2, "Ga": 11.4, "Ge": 13.1}}, "ground_state": {"method": "r²SCAN", "program": "our DFT code", "energy_above_hull_meV_per_atom": 57, "magnetic_order": "none"}, "notes_on_the_results": {"notes": ["The remaining notes are on the crystal's structure and ground state.", "Another structure of this formula, one from Alexandria in space group C2/m, lies 25 meV per atom below the crystal."]}, "run_times": {"this_property": ["Our DFT code, r²SCAN single point with Bader charges (11 atoms, 540 k-points): 77 s on 4 vCPUs (Intel Xeon)."]}}